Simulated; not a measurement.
{"formula": "LiNbO3", "space_group": "R3c", "property": "point defect", "of": {"defect": "Hf on Li's site"}, "method": {"name": "r²SCAN supercell at one k-point, searched from several starting structures in PBEsol, relaxed in VASP, given its energies by single points in our DFT code, corrected for its size, and set against HSE06's band edges, with VASP's changes of energy in a larger supercell of 190 atoms", "program": "VASP 6.6.1 for the supercells' structures, with our DFT code for their energies, our DFT code for the band edges and the permittivity, and pydefect 0.10.1 for the correction", "known_error": "Twenty-nine levels of Ti to Cu, nearly all in tetrahedral semiconductors, were 0.2 eV from measured ones on average, but both in gaps of over 3.5 eV were 0.8 too high; formation energies were 0.5 eV off for Schottky and Frenkel pairs, nearly all in halides, and a like calculation of neutral oxygen vacancies was 0.8 eV off; those tests had no larger supercell and no 4d or 5d guest. All those tests but the oxygen vacancies' had VASP's energies for the supercells, and not our DFT code's. The cells weren't relaxed again in our DFT code, which would usually change the energies only slightly."}, "notes": ["Charges from +3 to +1 were calculated, in a supercell of 80 atoms whose images lie 10.3 Å apart. There, at one mean-value k-point, away from Γ, VASP relaxed twelve defect structures with PBEsol, and then, with r²SCAN, the best at each charge that the defect held. A relaxation stops, often at its first step in the second functional, once it is predicted to gain under 4 meV more in the first or 8 meV in the second, and that gain is counted. One that runs out of steps may have up to 50 meV left. The size correction (after Kumagai and Oba) uses a static permittivity of 24 to 39 by axis.", "Where Hf has a partly filled d or f shell, its levels are less sure, since r²SCAN misplaces such a shell.", "Each charge's spin was chosen at a k-point that splits degenerate levels, and in PBEsol unless another came close there, so a higher one may be the true one. Only the nearest neighbours are listed, so longer bonds may be left out. In such a compound of Nb, HSE06's gap may be too wide as well as too narrow, and the levels' depths err with it. The edges' error also passes into the formation energies of charged states, and of those with a shallow or localised carrier.", "Spin–orbit coupling is left out, though it is strong in the 5d shell of Hf, so any level or spin that involves that shell is less sure.", "The remaining notes are on the crystal's structure and ground state.", "In a wide-gap oxide of Ti, V, Nb, Ta, Mo or W, the gap in r²SCAN is typically 0 to 15% below the measured edge of absorption, by our tests."], "caution": "Some of these results are doubtful; see the notes after them.", "values": {"host_band_gap_eV": 5.03, "stable_charges": [3, 2], "further_charges_may_be_stable": true, "transition_levels": [{"charges": "+3/+2", "above_valence_band_eV": null, "below_conduction_band_eV": null}], "formation_energy_with_fermi_level_at_valence_band_top_eV": {"+3": -11.0, "+2": null}, "formation_energy_with_fermi_level_in_mid_gap_eV": -3.46, "growth_for_these_energies": {"favours_the_defect": "most", "chemical_potentials_from_elements_at_0_K_eV": {"Hf": -4.3, "Li": -2.01}, "in_equilibrium_with": ["solid LiNb₃O₈ from the Materials Project", "solid HfO₂ from the Materials Project", "solid LiNbO₂ from the Materials Project"]}, "unpaired_electrons": {"+3": 0, "+2": 1}}, "structure": {"cell": {"a": 5.137, "c": 13.885}, "sites": [["Li", "6a", 0, 0, 0], ["Nb", "6a", 0, 0, 0.2178], ["O", "18b", 0.0448, 0.3436, 0.2808]], "relaxed_in": "r²SCAN", "starting_structure": "a measured one from the Crystallography Open Database"}, "ground_state": {"method": "r²SCAN", "program": "our DFT code", "energy_above_hull_meV_per_atom": 0, "magnetic_order": "none"}, "notes_on_the_results": {"notes": ["Aligned by the mean electrostatic potential, HSE06's valence-band top lies 0.72 eV below r²SCAN's, and its conduction-band bottom 0.37 eV above r²SCAN's, whose gap is 3.94 eV with the supercell's settings. Unless it is said below, a deep level stays put while those edges move, so its depth changes by that edge's shift.", "The formation energies and levels are from single points in our DFT code with r²SCAN, at the same k-point, on the structures that VASP relaxed: the perfect cell's and the defect's at charges of +3 and +2, and also as the trapped electron distorts it. The elements' energies are our DFT code's too, as the chemical potentials are. The structures, the spins, the orbitals that decide which states count, the band masses, the changes in the larger supercell and the relaxation that follows a capture are VASP's. So are r²SCAN's own gap and band edges above.", "With r²SCAN, VASP also relaxed the states that are stable or nearly so in a larger supercell, of 190 atoms whose images lie 13.7 Å apart, and corrected them likewise. That changed their energies by +0.08 eV at +3, +0.10 eV at +2 and +0.06 eV at +2 with the electron trapped. The results include those changes, while the structures, the relaxation that follows a capture and any other state's energy are the first cell's. Counting from the valence-band top, the first cell alone gave (+3/+2) at 4.34 eV; (+2/+1) not settled; (+1/0) not settled. Not all of that is settled.", "It isn't known whether the defect can turn negative.", "At a charge of +3, it has 6 O at 2.02 to 2.15 Å, where Li had 6 O at 2.05 to 2.24 Å. At a charge of +2 the defect has the localised electron. 35% of its orbital is on one Nb, with 50% in all on five more Nb, up to 5.4 Å away. The first Nb's 6 bonds to O, of 1.93 to 2.09 Å, change by between −0.04 and +0.07 Å.", "The following capture's numbers are only for information, and aren't settled, since the energy of one of its two charges isn't. At a charge of +2 the defect can capture a hole from the valence-band top, which frees 4.31 eV. The atoms then move, by 1.4 amu^½ Å in mass-weighted distance, and give 0.56 eV to phonons, so the emission peaks at 3.75 eV. Of that relaxation, 0.38 eV is the correction for the cell's size, mostly for the ions' polarisation beyond it. The motion and its forces are only those within the cell. By the forces that set off that motion, the phonons' mean energy is 72 meV, and so the Huang–Rhys factor is 7.8. That makes the band 0.47 eV wide at half its height in the cold, and 0.50 eV at 300 K. The two states' parabolas cross 6.2 eV up, which is the classical barrier to capture without light. Any error in HSE06's gap passes into these energies.", "At a charge of +2 the electron is loosely trapped. In our tests such ones came out up to 1.1 eV deeper than in HSE06, so that charge's energy and levels aren't settled. Whether a charge more negative than +2 is stable isn't known, since that turns on an energy that this method can't give.", "These numbers aren't settled, and are only for information. With the Fermi level at the valence-band top, the formation energy came out at −6.69 eV at a charge of +2, −1.71 eV or less at +1 and 3.31 eV or less at 0. A bound isn't a run's energy, but that of the next charge with a weakly bound carrier added. A localised carrier's energy is from an orbital of the distorted cell without it, and moves with its band edge from r²SCAN to HSE06. Counted from the valence-band top, the runs put the level (+3/+2) at 4.31 eV.", "O₂ is taken as no richer than at 1000 K and 1 bar, and all else is at 0 K. With the Fermi level less than 3.67 eV above the valence-band top its energy is below zero, so it would form until it had pushed the Fermi level back.", "This defect has no settled list of stable charges in HSE06 or DD-RSH-CAM, so the functionals aren't compared on those, or on whether it has donor or acceptor levels. The one level that can be compared is (+3/+2): HSE06 and DD-RSH-CAM put it 81% and 77% of the way up their gaps, and differ by 4% of the gap. Levels that aren't settled in r²SCAN, HSE06 or DD-RSH-CAM are left out of this comparison, and the functionals may differ more on those. These results aren't independent: each hybrid starts from r²SCAN's structures and spins and tries no other charge, and r²SCAN takes HSE06's band edges. The programs differ too, since r²SCAN's energies are our DFT code's and a hybrid's are VASP's, which can account for part of any disagreement. In r²SCAN, the two programs put this defect's levels up to 0.09 eV apart, or 1.8% of the gap."]}, "run_times": {"this_property": ["Our DFT code, r²SCAN single point, 5 runs: from 6 s (10 atoms, 108 k-points) to 35 s (80 atoms, 1 k-point, spin-polarised, charged cell) on 4 vCPUs, summing to 1.8 min.", "Our DFT code, HSE06 single point with band energies (10 atoms, 4×4×4 k-mesh, bands at 5 k-points): 23 s on 16 vCPUs (AMD EPYC).", "Our DFT code, r²SCAN single point with band energies, 2 runs (10 atoms, 6×6×6 k-mesh): 8 s (bands at 4 k-points) and 19 s (bands at 18 k-points) on 4 vCPUs.", "Our DFT code, r²SCAN DFPT Γ-point phonons, permittivity and Born charges with their ground state (10 atoms, 108 k-points, further k-points of its own for the field's response): 26 s on 4 vCPUs (AMD EPYC 9R45).", "pydefect, finite-size charge corrections, 26 runs: 2 to 5 s each on 4 vCPUs, summing to 66 s.", "Its runs, timed or not, include those on the perfect crystal, and any on an element, but not those behind its hull of competing phases."]}}